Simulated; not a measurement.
{"formula": "YScAu6", "space_group": "Pmm2", "property": "surface energy and work function", "of": {"face": "(0 1 0)", "terminations": ["YAu, with 2 Au at 1.58 Å beneath it as cut", "2 Au, with ScAu at 1.46 Å beneath it as cut"]}, "method": {"name": "r²SCAN on a slab", "program": "dft", "known_error": "In our r²SCAN tests, work functions were 0.2 eV too low on average and up to 0.7 (37 faces of 16 crystals), and five elements' mean surface energies within 21% of measurement; compounds' are untested."}, "notes": ["The surface stress is rough: in our test on one face of a metal, it went from 0.8 to 1.9 N/m with the mesh and the thickness.", "The cut breaks 24.1 Au–Au (2.92 to 3.21 Å), 20.1 Y–Au (2.97 to 3.05 Å) and 4.0 Sc–Au (3.04 Å) bonds per nm², for the two new faces together.", "The slab's two sides differ, so its energy and stress are their means, and any pair of numbers is in the order of the terminations.", "The slab is bare and stoichiometric. A learned potential (PET-OMat) chose its cut and starting positions, from which r²SCAN relaxed it, with its middle held. A reconstruction may have been missed, and no other thickness was tried.", "The values leave out spin–orbit coupling."], "values": {"mean_surface_energy_J_per_m2": 1.2, "work_function_eV": [2.87, 5.05], "mean_tensile_surface_stress_averaged_over_directions_N_per_m": 1.1, "outer_atoms_move_out_from_slab_middle_A": [{"Y": -0.12, "Au": -0.12}, {"Au": -0.11}]}, "structure": {"cell": {"a": 4.92, "b": 6.085, "c": 5.051}, "sites": [["Y", "1a", 0, 0, 0], ["Sc", "1d", 0.5, 0.5, 0.3133], ["Au", "1b", 0, 0.5, 0.0024], ["Au", "1c", 0.5, 0, 0.3328], ["Au", "2g", 0, 0.2637, 0.4958], ["Au", "2h", 0.5, 0.2559, 0.8218]], "relaxed_in": "r²SCAN", "starting_structure": "a calculated one from the Open Quantum Materials Database", "slab": {"atoms": 24, "thickness_A": 18.3, "surface_cell": {"a": 4.92, "b": 5.05, "gamma": 90.0}}}, "ground_state": {"method": "r²SCAN", "program": "dft", "energy_above_hull_meV_per_atom": 13, "magnetic_order": "none"}, "notes_on_the_results": {"notes": ["Another cut of this face gives 1.14 J/m², as the mean of its two sides.", "Another cut of this face gives 1.15 J/m²."]}, "run_times": {"this_property": ["The learned potential PET-OMat, first guess at the structure, which DFT may not use (8 atoms): 12 s on 4 vCPUs (AMD EPYC).", "The learned potential PET-OMat, screening and relaxations of candidate slabs, 3 runs (at most 112 atoms): from 30 s (1 face) to 2.5 min (13 faces) on 16 vCPUs, summing to 3.7 min.", "r²SCAN relaxation in a fixed cell, 5 runs (cell with vacuum): from 58 s (24 atoms, 48 k-points, 4 steps) to 4.4 min (48 atoms, 32 k-points, 6 steps) on 16 vCPUs (Intel Xeon), summing to 12 min.", "r²SCAN single point, 9 runs: from 13 s (8 atoms, 11×11×11 k-mesh) to 3.1 min (48 atoms, 66 k-points, cell with vacuum) on 16 vCPUs, summing to 9.3 min.", "Together these used 6.8 vCPU-hours.", "These runs were for 5 cuts of its faces together."]}}